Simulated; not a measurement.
{"title": "O in place of N, by its depth in H-covered GaN(000-1)", "sort": "surface segregation", "process": "epitaxy on GaN from the vapour, or its doping, pretreatment or contamination", "equation": "O (deep) + N (shallow) → O (shallow) + N (deep)", "surface": "H-covered GaN(000-1): the face that ends in N. Three top atoms in four bear H.", "series": [{"series": "surface segregation, as the face changes (dopant: O; its sublattice: anion sites; crystal: GaN; cover: H)", "what_changes": "the face", "here": "(000-1), with one top atom in four uncovered"}, {"series": "surface segregation, as the dopant changes (its sublattice: anion sites; crystal: GaN; face: (000-1); cover: H; with one top atom in four uncovered)", "what_changes": "the dopant", "here": "O"}], "method": {"slab": "The slab has 10 atomic layers, and was built at the bulk's r²SCAN+rVV10 lattice constants. Its lowest two layers are held, as is the underside's ending of H on three dangling bonds in four and NH₃ on the fourth. The top's reconstruction and cover were chosen, and weren't tested against others. The dopant was relaxed from the lattice's sites, and from those with four neighbours in the lattice also with one bond stretched. No other form, such as an interstitial, was searched for. For this record DFT relaxed all but the 45 held atoms of the slab's 150 (Ga₆₀N₆₂H₂₇O), in a periodic cell of 11.01 by 11.01 Å at 120° (1.05 nm²) that is 27.5 Å high.", "dft": "Plane-wave PAW DFT in our DFT code, with a cutoff of 540 eV (around which the plane waves fade out), a 2×2 mesh of k-points shifted from Γ by 0.5 and 0.5 of a step, Gaussian smearing of 0.02 eV and a dipole correction. Structures were converged on r²SCAN+rVV10's own forces, to 0.03 eV/Å unless a doubt says otherwise, by our optimiser, in which a learned potential only chooses the next point. Each energy is then a single point with a search for lower electronic states, magnetic ones included. The values in HSE06-D3(BJ), rev-vdW-DF2 and RPBE are such single points on r²SCAN+rVV10's structures, and not those methods' own minima or saddles. RPBE has no dispersion term, so can put a state that dispersion binds, as it does a large adsorbed molecule, far too high.", "search": "Each slab was relaxed by DFT from the built lattice, with no search for rebuilt forms, so a lower form may exist.", "warnings": "The optimiser's points go through the program's interface for dynamics, which can warn of a trajectory's energy whenever the search jumps to an unrelated structure. A real change of electronic state at a given structure shows against its single point, and is then listed as a doubt."}, "known_errors": ["This sort of step missed our check against measurements. Against 6 measured segregation enthalpies on Si(001) and Ge(001), r²SCAN+rVV10 was off by 0.29 eV on average (53% of their mean size), and too low in 4. On the same structures the error was 0.30 eV (53%) in HSE06-D3(BJ), 0.26 eV (47%) in rev-vdW-DF2, 0.28 eV (51%) in RPBE. Of 9 differences over 0.3 eV between those cases, r²SCAN+rVV10 had the right sign in 8, and was off by 0.39 eV (72%) on average. The references are all one laboratory's, from growth that may not have reached equilibrium, and no compound was checked.", "On our structures, mostly of non-metals, VASP's single points repeated 133 of r²SCAN+rVV10's barriers to 0.008 eV on average (1% of their mean size), and 159 reaction energies to 0.012 eV (1%). A finer k-mesh moved such values by under 0.01 eV on average (under 1%), and by 0.17 eV at most.", "Segregation energies can depend more on the k-mesh than that average, where the dopant gives a carrier. A dopant can also give its carrier to the surface's own states, and its energy then needn't have levelled off by the deep reference's layer.", "Energies are electronic ones, extrapolated to no smearing, with no zero-point, thermal or entropy terms and no spin–orbit coupling. They hold for this slab and coverage, and the slab's size wasn't varied for this case."], "doubts": ["This thin slab has an unscreened field from the crystal's polarisation, which a thick film lacks. It shifts a charged dopant's energy with depth, so these values aren't a thick film's.", "Some of these results are doubtful; see the notes after them."], "values": [{"quantity": "segregation energy to the top atomic layer (a covered site)", "definition": "The neutral slab's energy with the O atom there, less that with it in the fifth atomic layer, so it's negative where the shallower site is favoured. There is one O atom to 105 Å² of the face, so neither state is the dilute bulk's. Where a layer has several such sites, the lowest counts. In a covered site the O atom starts bonded to that site's H.", "eV": {"r²SCAN+rVV10": 0.89, "HSE06-D3(BJ)": 0.8, "rev-vdW-DF2": 0.83, "RPBE": 0.89}, "agreement": "The slab's 3 methods with dispersion agree on the sign, and span 0.09 eV, or 10% of r²SCAN+rVV10's value. RPBE, without dispersion, has the same sign as r²SCAN+rVV10."}, {"quantity": "segregation energy to the top atomic layer (a threefold site)", "definition": "As for the value before, at this site.", "eV": {"r²SCAN+rVV10": -0.82, "HSE06-D3(BJ)": -0.93, "rev-vdW-DF2": -0.81, "RPBE": -0.75}, "agreement": "The slab's 3 methods with dispersion agree on the sign, and span 0.12 eV, or 15% of r²SCAN+rVV10's value. RPBE, without dispersion, has the same sign as r²SCAN+rVV10."}, {"quantity": "segregation energy to the third atomic layer", "definition": "As for the value before, at this site.", "eV": {"r²SCAN+rVV10": -0.03, "HSE06-D3(BJ)": -0.05, "rev-vdW-DF2": -0.05, "RPBE": -0.03}, "agreement": "The slab's 3 methods with dispersion agree on the sign, and span 0.02 eV."}], "notes": ["HSE06-D3(BJ)'s values are less sure, since the program warned of the state “O in the top atomic layer (a covered site)”, the state “O in the top atomic layer (a threefold site)” and the state “O in the third atomic layer” (density in vacuum).", "In HSE06-D3(BJ) the total moment of 4 of the states doesn't fit the number of electrons, since levels are partly filled over the k-points. A state with a gap may lie lower in that method.", "RPBE's values are less sure, since the program warned of the state “O in the top atomic layer (a threefold site)” (density in vacuum)."], "states": {"about": "All of these are r²SCAN+rVV10's, unless a key names another method. An atom's number is its place in the cell, and a bonded neighbour is any atom within about 1.3 times the sum of the covalent radii, which at a saddle can be a mere contact. A slab's gap and edges are those of the whole thin slab at its k-points, surface states and underside included, so they aren't the material's own. Those points omit Γ, so they can overstate even the slab's gap, and serve only to compare states. The dipole is the whole cell's, and is positive where its positive end is on top.", "each": [{"state": "O in the top atomic layer (a covered site)", "formula": "Ga₆₀N₆₂H₂₇O", "forms_relaxed_by_dft": 1, "bonded_neighbours_Å": {"O5": "H149 0.98, Ga18 2.04, Ga19 2.08, Ga15 2.08"}, "bader_charges_e": {"O5": -1.31}, "gap_eV": {"r²SCAN+rVV10": 0.0, "HSE06-D3(BJ)": 0.0}, "dipole_e_Å": -0.13, "positions_Å": "O5 1.84 3.18 19.24; Ga15 0.90 1.43 18.61; Ga18 3.77 3.18 18.58; Ga19 0.90 4.93 18.61; H149 1.85 3.18 20.23"}, {"state": "O in the top atomic layer (a threefold site)", "formula": "Ga₆₀N₆₂H₂₇O", "forms_relaxed_by_dft": 1, "bonded_neighbours_Å": {"O1": "Ga23 1.91, Ga13 1.91, Ga15 1.91"}, "bader_charges_e": {"O1": -1.36}, "gap_eV": {"r²SCAN+rVV10": 0.0, "HSE06-D3(BJ)": 0.0}, "dipole_e_Å": -0.11, "positions_Å": "O1 1.83 0.00 19.15; Ga13 3.67 0.00 18.61; Ga15 0.92 1.59 18.61; Ga23 0.92 -1.59 18.61"}, {"state": "O in the third atomic layer", "formula": "Ga₆₀N₆₂H₂₇O", "forms_relaxed_by_dft": 4, "bonded_neighbours_Å": {"O27": "Ga39 2.01, Ga41 2.01, Ga37 2.03, Ga15 2.06"}, "bader_charges_e": {"O27": -1.35}, "gap_eV": {"r²SCAN+rVV10": 0.0, "HSE06-D3(BJ)": 0.0}, "dipole_e_Å": -0.12, "positions_Å": "Ga15 0.95 1.53 18.76; O27 0.91 1.60 16.70; Ga37 1.87 -0.06 16.05; Ga39 -0.98 1.60 16.02; Ga41 1.86 3.24 16.02"}, {"state": "O in the fifth atomic layer", "formula": "Ga₆₀N₆₂H₂₇O", "forms_relaxed_by_dft": 4, "bonded_neighbours_Å": {"O49": "Ga61 2.01, Ga63 2.02, Ga71 2.02, Ga37 2.06"}, "bader_charges_e": {"O49": -1.35}, "gap_eV": {"r²SCAN+rVV10": 0.0, "HSE06-D3(BJ)": 0.0}, "dipole_e_Å": -0.15, "positions_Å": "Ga37 1.83 0.00 16.17; O49 1.83 0.00 14.11; Ga61 3.73 0.00 13.44; Ga63 0.88 1.65 13.44; Ga71 0.88 -1.65 13.44"}]}, "notes_on_the_results": {"doubts": ["The program warned of the electronic state or energy of the state “O in the top atomic layer (a threefold site)” (density in vacuum)."]}, "run_times": ["r²SCAN+rVV10 relaxation in our DFT code, with the learned potential PET-MAD choosing the steps, 10 runs (150 atoms): 463 to 1,641 s each on 16 vCPUs (AMD EPYC 9755, Intel Xeon 6975P-C, Intel Xeon Platinum 8488C).", "r²SCAN+rVV10 single point in our DFT code, with a search for lower electronic states, 10 runs (150 atoms): 197 to 693 s each on 16 vCPUs (AMD EPYC, Intel Xeon).", "rev-vdW-DF2 single point in our DFT code, with a search for lower electronic states, 4 runs (150 atoms): 133 to 360 s each on 16 vCPUs (AMD EPYC, Intel Xeon).", "RPBE single point in our DFT code, with a search for lower electronic states, 4 runs (150 atoms): 117 to 311 s each on 16 vCPUs (AMD EPYC, Intel Xeon).", "HSE06-D3(BJ) single point in our DFT code, with a search for lower electronic states, 4 runs (150 atoms): 566 to 3,420 s each on 32 vCPUs (AMD EPYC, Intel Xeon)."]}